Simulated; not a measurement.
{"formula": "Ni4Pt3Zn", "space_group": "C2", "property": "orbital make-up of the electronic states", "method": {"name": "r²SCAN, with Löwdin's projections of the states", "program": "our DFT code", "known_error": "In our tests on 61 crystals, our DFT code and VASP agreed within 0.05 eV on a centre and 1 point on a share nine times in ten, but another choice of orbitals often changes a share by 10 to 60% of itself, and typically moves a centre by 0.1 eV, or by 0.3 for an early metal's d and 0.7 for a metal's p."}, "notes": ["Our DFT code projects the states on free atoms' orbitals, made orthogonal by Löwdin's method, and our own script averages over energy, so counts and shares are approximate.", "A shell's centre is the mean energy of the middle 80% of its filled states, over all its element's atoms, and its marks are the means around their 10% and 90% points. Its count includes its share of the bonds, so a formally empty shell has one too.", "In our tests against measurement (in arXiv:1505.05245 and arXiv:2007.11150), r²SCAN put the d states of Zn and Cd 1.6 to 3.2 eV too high.", "Energies are from the Fermi level, and states are counted down to −12 eV, or −17 for Zn 3d. A shell may have gaps between its marks, so its centre is a mean and needn't be a level. Weight in a distant band can pull a mark far out, and the centre too.", "Densities of states are of both spins, and are converged to about 5%, except beside narrow peaks and in dips. Those at the Fermi level are averaged over about 0.1 eV, so beside a steep edge they take in its tail.", "The rest of the states lies in shells that aren't named, such as most elements' outer s, or in no orbital, as between the atoms. Most metals' empty p shells aren't projected on, so their neighbours' counts and shares take in part of that weight.", "These states are calculated without spin–orbit coupling, which would split Pt 5d.", "The remaining notes are on the crystal's structure and ground state.", "r²SCAN can give a metal moments that are too large, or that the real one lacks, and can choose the wrong order."], "structure": {"cell": {"a": 8.94, "b": 4.554, "c": 5.244, "beta": 105.71}, "sites": [["Ni", "4c", 0.0043, 0, 0.24], ["Ni", "4c", 0.2468, 0.8385, 0.1201], ["Pt", "2a", 0, 0.5065, 0], ["Pt", "4c", 0.2381, 0.8406, 0.6285], ["Zn", "2b", 0, 0.4837, 0.5]], "relaxed_in": "r²SCAN", "starting_structure": "a calculated one from the Alexandria database"}, "values": {"filled_shells": {"Ni 3d": {"electrons_per_atom": 8.8, "centre_eV": -2.01, "lower_mark_eV": -4.2, "upper_mark_eV": -0.6}, "Pt 5d": {"electrons_per_atom": 9.1, "centre_eV": -3.73, "lower_mark_eV": -6.0, "upper_mark_eV": -1.0}, "Zn 3d": {"electrons_per_atom": 10.0, "centre_eV": -7.39, "lower_mark_eV": -7.6, "upper_mark_eV": -6.1}}, "states_at_the_fermi_level_per_eV_per_atom": 0.99, "mean_states_per_eV_per_atom_in_ranges_from_the_fermi_level": {"−1.5 to 0 eV": 1.59, "−0.3 to 0 eV": 0.97, "0 to 0.3 eV": 0.97, "0 to 1.5 eV": 0.56}, "shares_at_the_fermi_level_percent": {"Ni 3d": 67, "Pt 5d": 23, "the rest": 10}, "states_at_the_fermi_level_per_eV_per_atom_of_its_element": {"Ni 3d": 1.32, "Pt 5d": 0.61, "Zn 3d": 0.011}}, "ground_state": {"method": "r²SCAN", "program": "our DFT code", "energy_above_hull_meV_per_atom": 90, "magnetic_order": "ferromagnetic"}, "notes_on_the_results": {"notes": ["Within 1.5 eV of the Fermi level the density of states, per eV and atom and averaged over about 0.1 eV, is highest (2.16) at −1.00 eV. Within 1.5 eV of the Fermi level it is lowest (0.28) at the upper end of that range."]}, "run_times": {"this_property": ["Our DFT code, r²SCAN single point with density of states (8 atoms, 567 k-points, 3,328-point k-mesh for the density of states, spin-polarised): 6.7 min on 16 vCPUs (Intel Xeon)."]}}